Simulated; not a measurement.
{"formula": "Ba4Au3Si20", "space_group": "Pm-3n", "property": "Raman spectrum", "method": {"name": "harmonic modes at Γ, from force constants by perturbation theory in r²SCAN", "program": "The DFT code, with our own scripts for the modes and their symmetries", "known_error": "In our tests on 8 metals, half of 23 measured Raman lines were met within 2.1%, but three were 13 to 15% off."}, "notes": ["Only a few kinds of bond are examined in naming a mode's motion, so it may also stretch others.", "The lines' areas aren't calculated.", "The k-points can move a metal's low modes far: in our tests a denser mesh raised one by half in one metal, and made a large imaginary one real in another.", "The values leave out spin–orbit coupling."], "caution": "Some of these results are doubtful; see the notes after them.", "structure": {"cell": {"a": 10.456}, "sites": [["Ba", "2a", 0, 0, 0], ["Ba", "6c", 0.25, 0, 0.5], ["Au", "6d", 0.25, 0.5, 0], ["Si", "16i", 0.1837, 0.1837, 0.1837], ["Si", "24k", 0, 0.1172, 0.3049]], "relaxed_in": "r²SCAN", "starting_structure": "a calculated one from the Materials Project"}, "values": {"lines_allowed_by_symmetry": 20, "strongest_line_cm-1": null, "strongest_line_percent_of_area": null, "strongest_line_efficiency_1e-9_per_cm_per_sr": null, "total_efficiency_1e-9_per_cm_per_sr": null, "lines": [{"frequency_cm-1": 49, "symmetry": "T2g", "kinetic_energy_and_motion": "Ba 92%"}, {"frequency_cm-1": 73, "symmetry": "Eg", "kinetic_energy_and_motion": "Ba 60%, Au 38%"}, {"frequency_cm-1": 75, "symmetry": "Eg", "kinetic_energy_and_motion": "Au 57%, Ba 38%"}, {"frequency_cm-1": 77, "symmetry": "T2g", "kinetic_energy_and_motion": "Au 65%, Si 34%"}, {"frequency_cm-1": 90, "symmetry": "T2g", "kinetic_energy_and_motion": "Si 65%, Au 28%"}, {"frequency_cm-1": 193, "symmetry": "T2g", "kinetic_energy_and_motion": "Si 100%"}, {"frequency_cm-1": 215, "symmetry": "Eg", "kinetic_energy_and_motion": "Si 99%"}, {"frequency_cm-1": 228, "symmetry": "Eg", "kinetic_energy_and_motion": "Si 95%"}, {"frequency_cm-1": 253, "symmetry": "T2g", "kinetic_energy_and_motion": "Si 96%"}, {"frequency_cm-1": 307, "symmetry": "T2g", "kinetic_energy_and_motion": "Si 98%"}, {"frequency_cm-1": 312, "symmetry": "A1g", "kinetic_energy_and_motion": "Si 100%"}, {"frequency_cm-1": 331, "symmetry": "Eg", "kinetic_energy_and_motion": "Si 100%; stretches Au–Si and Si–Si"}, {"frequency_cm-1": 340, "symmetry": "Eg", "kinetic_energy_and_motion": "Si 99%; stretches Si–Si and Au–Si"}, {"frequency_cm-1": 350, "symmetry": "A1g", "kinetic_energy_and_motion": "Si 100%; stretches Si–Si and Au–Si"}, {"frequency_cm-1": 375, "symmetry": "T2g", "kinetic_energy_and_motion": "Si 100%; stretches Si–Si"}, {"frequency_cm-1": 386, "symmetry": "Eg", "kinetic_energy_and_motion": "Si 100%; stretches Si–Si"}, {"frequency_cm-1": 406, "symmetry": "Eg", "kinetic_energy_and_motion": "Si 100%; stretches Si–Si"}, {"frequency_cm-1": 411, "symmetry": "T2g", "kinetic_energy_and_motion": "Si 100%; stretches Si–Si"}, {"frequency_cm-1": 423, "symmetry": "A1g", "kinetic_energy_and_motion": "Si 100%; stretches Si–Si"}, {"frequency_cm-1": 426, "symmetry": "T2g", "kinetic_energy_and_motion": "Si 100%; stretches Si–Si"}], "optical_modes_by_where_symmetry_allows_them": {"Raman": "3A1g + 8Eg + 9T2g", "infrared": "12T1u", "neither Raman nor infrared": "2A1u + 5A2g + 2A2u + 4Eu + 9T1g + 11T2u"}}, "ground_state": {"method": "r²SCAN", "program": "dft", "energy_above_hull_meV_per_atom": 0, "magnetic_order": "none"}, "notes_on_the_results": {"notes": ["In r²SCAN the crystal has no gap, so any laser would be in resonance.", "A separate calculation of its harmonic spectrum, by frozen waves, found no imaginary mode at its own wavevectors."]}, "run_times": {"this_property": ["r²SCAN DFPT Γ-point phonons with their ground state (54 atoms, 5×5×5 k-mesh): 2.7 h on 32 vCPUs (Intel Xeon)."]}}